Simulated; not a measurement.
{"formula": "Ti4CuC2S", "space_group": "P-6m2", "property": "relaxed structure and formation energy", "method": {"name": "r²SCAN", "program": "dft", "known_error": "On alloys and other crystals with few anions or none in our tests, it missed measured formation enthalpies by 0.05 eV per atom and volumes by 1.5% on average. Its competing phases and elements may have used any of our builds. Put on one zero, their energies agreed within 0.13 meV per atom in nine of ten, but about one magnetic run in fifty ended in another state."}, "notes": ["A learned potential took the relaxation's first steps, and DFT finished it. No distortion of lower symmetry was looked for, except any that an order of spins or orbitals brings, so the crystal may be unstable against one.", "The hull is built from a list of measured and predicted phases of these elements, in the same method. Most of those were relaxed by a learned potential and then loosely by DFT, which in a few left the potential's cell as it was.", "In our tests the cohesive energies of 22 transition metals missed by 0.4 eV per atom on average, and a compound carries its elements' errors in proportion.", "The states at the Fermi level are averaged over about 0.1 eV.", "A label such as Ti1 counts that element's sites, in the structure's order.", "Our list of phases has no other structure of this formula, so none was compared."], "caution": "Some of these results are doubtful; see the notes after them.", "values": {"formation_energy_eV_per_atom": -0.929, "energy_above_hull_meV_per_atom": 91, "cohesive_energy_eV_per_atom": 6.03, "band_gap_eV": 0.0, "states_at_fermi_level_per_eV_per_atom": 0.46, "unenhanced_sommerfeld_coefficient_mJ_per_K2_per_mol_of_atoms": 1.08, "density_g_per_cm3": 5.08, "volume_Å3_per_atom": 12.71, "magnetic_order": "ferromagnetic", "kind_of_order_is_decided_in_this_method": false, "net_moment_μB_per_formula_unit": 0.86, "dimensions_of_bonding": 3, "is_polar": false, "nearest_neighbours_Å": {"Ti–C": 2.13, "Ti–S": 2.48, "Ti–Cu": 2.71}, "neighbours": {"Ti1": "3 C at 2.15 Å, 3 S at 2.48 Å and 10 Ti (3 at 2.91, 6 at 3.13 and 1 at 3.41 Å) [TiC₃S₃ octahedron, angles 78 to 94°]", "Ti2": "3 C at 2.13 Å, 3 Cu at 2.71 Å and 9 Ti (3 at 2.91 and 6 at 3.13 Å)", "Cu": "6 Ti at 2.71 Å and 6 Cu at 3.13 Å [distorted anticuboctahedron]", "C": "6 Ti (3 at 2.13 and 3 at 2.15 Å)", "S": "6 Ti at 2.48 Å"}, "lowest_mixture_of_other_formulas": [{"formula": "Ti2CS", "space_group": "P6_3/mmc", "share_of_atoms": 0.5, "formation_energy_eV_per_atom": -1.427, "structure_is_from": "the Materials Project"}, {"formula": "Ti3C2", "space_group": "Fddd", "share_of_atoms": 0.312, "formation_energy_eV_per_atom": -0.903, "structure_is_from": "Alexandria"}, {"formula": "TiCu2", "space_group": "Cmcm", "share_of_atoms": 0.188, "formation_energy_eV_per_atom": -0.129, "structure_is_from": "the Materials Project"}], "energy_above_that_mixture_meV_per_atom": 91}, "structure": {"cell": {"a": 3.125, "c": 12.021}, "sites": [["Ti", "2g", 0, 0, 0.3583], ["Ti", "2h", "1/3", "2/3", 0.1681], ["Cu", "1a", 0, 0, 0], ["C", "2i", "2/3", "1/3", 0.2616], ["S", "1d", "1/3", "2/3", 0.5]], "relaxed_in": "r²SCAN", "before_relaxation": {"source": "a calculated one from the Open Quantum Materials Database", "space_group": "P-6m2", "cell": {"a": 3.125, "c": 12.138}, "sites": [["Ti", "2g", 0, 0, 0.3594], ["Ti", "2h", "1/3", "2/3", 0.1695], ["Cu", "1a", 0, 0, 0], ["C", "2i", "2/3", "1/3", 0.2622], ["S", "1d", "1/3", "2/3", 0.5]]}}, "notes_on_the_results": {"notes": ["Through its 3 C and 3 S, Ti1 shares a face with 1 Ti, edges with 9 Ti, and corners with 9 Ti (Ti–C/S–Ti 137 to 179°). Through its 3 C, Ti2 shares edges with 3 Ti, and corners with 9 Ti (Ti–C–Ti 95 to 179°). That count leaves out Cu.", "The formation energy is relative to ω-Ti (lower in r²SCAN than its usual form), fcc Cu, graphite and orthorhombic S₈.", "The magnetic order is undecided, since a rougher run with opposed spins, which are slight within the atomic spheres, ended near or below parallel spins and wasn't followed up. DFT often gives a metal weak moments that the real one lacks, so this one's may not be real."]}, "run_times": {"relaxation_and_ground_state": ["The learned potential PET-MAD, first guess at the structure, which DFT may not use (8 atoms): 11 s on 4 vCPUs (Intel Xeon).", "r²SCAN single point, 9 runs (8 atoms): from 10 s (676 k-points, light settings) to 38 s (1,024 k-points, spin-polarised) on 4 vCPUs (Intel Xeon), summing to 3.4 min.", "r²SCAN single point, 7 runs (spin-polarised, light settings): from 9 s (16 atoms, 338 k-points) to 1.9 min (16 atoms, 392 k-points) on 16 vCPUs, summing to 5.1 min.", "r²SCAN relaxation, 2 runs (8 atoms): 9 s (1,024 k-points, 5 steps) and 14 s (576 k-points, spin-polarised, 6 steps) on 16 vCPUs (AMD EPYC).", "r²SCAN relaxation (8 atoms, 432 k-points, 6 steps): 21 s on 4 vCPUs (Intel Xeon).", "r²SCAN single point with band energies (8 atoms, 1,024 k-points, bands at 204 k-points, spin-polarised): 14 s on 16 vCPUs (Intel Xeon).", "Together these used 1.8 vCPU-hours."]}}